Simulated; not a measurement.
{"material": "P4/mcc NbTe₄(110) on C2/m Nb₂Se(100)", "family": "joints between two conductors", "design": {"substrate": "Nb2Se", "film": "NbTe4", "fit": 1}, "method": "One abrupt interface between two stoichiometric slabs in vacuum, at 0 K, with the film strained to the substrate. Indices are on the axes of each space group's standard setting. Each crystal was relaxed beforehand in r²SCAN+rVV10 in VASP. The learned potential PET-MAD ranked its faces and endings, and with D3 chose the arrangement, and but for magnetic metals and some other magnets set the film's thinning and inner displacements and each slab's far face, which DFT holds as they are. r²SCAN+rVV10 in our DFT code (PAW, 480 eV, dipole correction) relaxed up to 6 Å on each side of the interface, and the same atoms of each slab alone, for up to three pairs of endings. The values are those of the pair with the highest work of separation less the cost of its two cuts, which is the potential's less what the bare slabs gain in DFT.", "check_against_measurements": {"summary": "The works were compared with published values for 30 pairs. The 6 pairs of solid elements, whose values rest on estimated surface energies, were 0.27 J/m² off (root mean square), but the 24 of a metal on a carbide, nitride or boride, mostly measured as liquid drops and then raised by 28% (the median by which the solid metals' calculated surface energies exceed their liquids' measured surface tensions), were 1.3 J/m² too high on average, and their differences hardly beat predicting none (1.15 against 1.26 J/m²). The work functions of 41 faces, nearly all of elements, were 0.31 eV off, and 0.11 eV too low on average. Works between other compounds, and the distance, are unchecked. About a fifth of the library was added after this comparison: most of its magnets, ordered alloys and semimetals, every crystal of over 24 atoms, and those with Pr, Nd or a noble gas.", "properties": {"work of separation": {"bar": "missed, with an error in a change of 1.18 J/m², against a bar of 0.45 and 1.44 for predicting no change", "least_change_taken_as_resolved": "1.45 J/m²"}, "contact potential": {"bar": "missed, with an error in a change of 0.41 eV, against a bar of 0.30 and 0.82 for predicting no change", "least_change_taken_as_resolved": "0.45 eV"}}}, "warnings": ["Nothing tests how far the two crystals would react in time, or whether this interface could be grown. Other faces, endings or oxygen contents can give very different values."], "caution": "Some of these results are doubtful; see the notes after them.", "substrate": {"formula": "Nb2Se", "space_group": "C2/m", "lattice_lengths_A": [13.995, 3.426, 9.312], "face": "(100)", "cells_in_the_ending": 1, "outer_planes_before_relaxing": "Nb₂Se, Se at 0.9 Å, Nb at 2.0 Å, Nb₂ at 2.4 Å", "on_the_relaxed_bare_face": "each element's outermost atom lies at a depth of 0.0 Å for Se and 0.2 Å for Nb", "bare_work_function_eV": 4.01}, "film": {"formula": "NbTe4", "space_group": "P4/mcc", "lattice_lengths_A": [6.55, 6.55, 6.895], "face": "(110)", "cells_in_the_ending": 1, "outer_planes_before_relaxing": "Te₂, Te₂ at 1.3 Å, Nb₂ at 2.2 Å", "on_the_relaxed_bare_face": "each element's outermost atom lies at a depth of 0.0 Å for Te and 2.2 Å for Nb", "note": "The lattice lengths are the unstrained crystal's, and the bare levels the strained film's.", "bare_work_function_eV": 3.96}, "fit": "1 cell of NbTe₄(110) on 2 of Nb₂Se(100), with [001] along [010], in 63.8 Å² and 78 atoms; the film is strained by +0.5% and −0.6% in the plane and +0.0% along its normal", "values": {"work_of_separation_J_per_m2": 1.3, "shortest_distance_across_A": 2.77, "contact_potential_eV": -0.05}, "standard_errors": {}, "definitions": {"work_of_separation_J_per_m2": "The energy to part the interface into two relaxed slabs, with the film still strained.", "shortest_distance_across_A": "The shortest distance between an atom of the substrate and one of the film.", "contact_potential_eV": "The film's work function less the substrate's, on the bare faces that join."}, "search": ["the learned potential PET-MAD, with D3's dispersion, relaxed 32 placings, and has a work of separation of 1.45 J/m² for this one", "Nb₂Se ends, before relaxing and in one cell of its face, in Nb₂Se, Se at 0.9 Å, Nb at 2.0 Å, Nb₂ at 2.4 Å", "NbTe₄ ends, before relaxing and in one cell of its face, in Te₂, Te₂ at 1.3 Å, Nb₂ at 2.2 Å"], "other_endings": [], "bonding": "shortest distance across 2.77 Å (Te–Nb, the film's atom first); contacts within 1.17 times their covalent radii and 0.7 Å of both atoms' shortest: Te–Nb 12.5 per nm² at 2.77–3.27 Å", "structure": {"cell_A": [[6.853, 0.0, 0.0], [0.0, 9.312, 0.0], [0.0, 0.0, 40.32]], "symbols": "Se Nb Nb Se Nb Nb Nb Nb Se Nb Nb Se Se Nb Nb Se Nb Nb Nb Nb Se Nb Nb Se Se Nb Nb Se Nb Nb Nb Nb Se Nb Nb Se Se Nb Nb Se Nb Nb Nb Nb Se Nb Nb Se Te Te Te Te Nb Nb Te Te Te Te Te Te Te Te Nb Nb Te Te Te Te Te Te Te Te Nb Nb Te Te Te Te", "substrate_atoms": 48, "positions_from_the_learned_potential_A": [[1.71, 2.31, 6.55], [6.85, 4.33, 6.7], [1.72, 6.53, 7.05], [6.85, 8.54, 7.41], [0.0, 1.6, 8.53], [1.71, 3.94, 8.91], [3.43, 6.26, 9.2], [1.71, 8.63, 9.49], [1.71, 1.71, 10.54], [0.0, 3.66, 11.32], [1.71, 5.97, 11.35], [3.43, 7.96, 11.48], [3.43, 1.97, 13.58], [1.71, 3.96, 13.71], [3.43, 6.27, 13.74], [1.72, 8.18, 14.5], [1.79, 1.28, 15.5], [6.85, 3.64, 15.92], [1.72, 5.93, 16.18], [3.43, 8.25, 16.51], [3.43, 1.36, 17.61], [1.64, 3.25, 18.24], [3.42, 5.57, 18.51], [1.72, 7.66, 18.46], [5.14, 2.31, 6.55], [3.42, 4.33, 6.7], [5.14, 6.53, 7.05], [3.43, 8.54, 7.41], [3.43, 1.6, 8.53], [5.14, 3.94, 8.91], [0.0, 6.26, 9.2], [5.14, 8.63, 9.49], [5.14, 1.71, 10.54], [3.43, 3.66, 11.32], [5.14, 5.97, 11.35], [6.85, 7.96, 11.48], [6.85, 1.97, 13.58], [5.14, 3.96, 13.71], [6.85, 6.27, 13.74], [5.13, 8.18, 14.5], [5.06, 1.28, 15.5], [3.42, 3.63, 15.94], [5.13, 5.93, 16.19], [6.85, 8.19, 16.5], [0.0, 1.32, 17.37], [5.23, 3.25, 18.24], [6.85, 5.61, 18.47], [5.14, 7.66, 18.47], [0.01, 3.35, 33.77], [3.43, 2.19, 33.76], [0.0, 0.81, 32.78], [3.44, 4.74, 32.78], [5.15, 2.77, 31.53], [1.72, 2.77, 31.53], [0.01, 5.0, 30.85], [3.43, 0.53, 30.85], [0.01, 1.91, 29.35], [3.43, 3.63, 29.36], [0.0, 8.32, 29.29], [3.43, 6.53, 29.28], [0.01, 5.25, 27.95], [3.43, 0.29, 27.94], [5.14, 7.42, 27.09], [1.72, 7.42, 27.09], [0.0, 0.29, 26.25], [3.43, 5.24, 26.24], [0.01, 6.59, 24.9], [3.43, 8.32, 24.9], [6.85, 3.65, 24.54], [3.42, 1.88, 24.79], [6.85, 0.53, 23.31], [3.42, 4.9, 23.37], [5.07, 2.71, 22.56], [1.78, 2.71, 22.56], [5.15, 4.87, 20.59], [3.42, 0.93, 21.29], [6.85, 1.68, 20.48], [1.7, 4.87, 20.59]], "relaxed_positions_A": [[1.71, 2.31, 6.55], [6.85, 4.33, 6.7], [1.72, 6.53, 7.05], [6.85, 8.54, 7.41], [0.0, 1.6, 8.53], [1.71, 3.94, 8.91], [3.43, 6.26, 9.2], [1.71, 8.63, 9.49], [1.71, 1.71, 10.54], [0.0, 3.66, 11.32], [1.71, 5.97, 11.35], [3.43, 7.96, 11.48], [3.43, 1.97, 13.58], [1.71, 3.96, 13.71], [3.43, 6.27, 13.74], [1.72, 8.2, 14.49], [1.77, 1.31, 15.51], [6.85, 3.68, 15.91], [1.73, 5.94, 16.17], [3.43, 8.31, 16.5], [3.43, 1.42, 17.62], [1.57, 3.3, 18.14], [3.42, 5.67, 18.52], [1.72, 7.71, 18.46], [5.14, 2.31, 6.55], [3.42, 4.33, 6.7], [5.14, 6.53, 7.05], [3.43, 8.54, 7.41], [3.43, 1.6, 8.53], [5.14, 3.94, 8.91], [0.0, 6.26, 9.2], [5.14, 8.63, 9.49], [5.14, 1.71, 10.54], [3.43, 3.66, 11.32], [5.14, 5.97, 11.35], [6.85, 7.96, 11.48], [6.85, 1.97, 13.58], [5.14, 3.96, 13.71], [6.85, 6.27, 13.74], [5.13, 8.2, 14.49], [5.08, 1.31, 15.51], [3.43, 3.68, 15.95], [5.12, 5.94, 16.17], [6.85, 8.22, 16.48], [0.0, 1.32, 17.41], [5.29, 3.3, 18.15], [6.85, 5.69, 18.49], [5.13, 7.71, 18.46], [-0.0, 3.35, 33.85], [3.42, 2.18, 33.84], [-0.01, 0.8, 32.86], [3.43, 4.73, 32.86], [5.14, 2.76, 31.61], [1.71, 2.76, 31.61], [-0.01, 5.0, 30.93], [3.42, 0.52, 30.92], [-0.0, 1.9, 29.43], [3.42, 3.62, 29.43], [-0.01, 8.31, 29.36], [3.42, 6.52, 29.36], [-0.0, 5.24, 28.02], [3.42, 0.28, 28.02], [5.13, 7.42, 27.17], [1.71, 7.42, 27.17], [-0.01, 0.29, 26.32], [3.42, 5.23, 26.32], [-0.01, 6.56, 25.0], [3.42, 8.31, 25.01], [6.85, 3.62, 24.51], [3.42, 1.91, 24.82], [6.85, 0.55, 23.37], [3.42, 4.88, 23.41], [5.0, 2.7, 22.57], [1.84, 2.7, 22.57], [5.14, 4.88, 20.54], [3.42, 0.77, 21.47], [6.84, 1.73, 20.53], [1.71, 4.88, 20.54]], "largest_force_eV_per_A": 0.042}, "notes_on_the_results": {"warnings": ["The joined cell has rearranged, moving an atom of Te in NbTe₄ by 2.1 Å, and another search could end elsewhere."]}, "run_times": ["structure search with the learned potential PET-MAD and D3 (78 atoms): 179 s on 16 vCPUs (AMD EPYC).", "r²SCAN+rVV10 relaxation of a slab in our DFT code, 3 runs (30 to 78 atoms): 72 to 404 s each on 16 vCPUs (Intel Xeon).", "r²SCAN+rVV10 single point of a slab in our DFT code, 3 runs (30 to 78 atoms): 68 to 367 s each on 16 vCPUs (Intel Xeon)."]}